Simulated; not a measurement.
{"formula": "NaLi2GdBi2", "space_group": "P-3m1", "property": "band gap", "method": {"name": "HSE06, without phonons or spin–orbit coupling", "program": "dft", "known_error": "In our tests on 27 semiconductors to which it gave under 1 eV, HSE06 missed the measured gap by 0.2 eV on average."}, "notes": ["Whether the gap is direct is judged in the zone of the magnetic cell, which is twice as large as the crystal's primitive cell and folds its bands.", "Spin–orbit coupling, which is left out, may narrow or close this gap.", "In our tests on 266 insulators with bismuth, it took 0.45 eV off the gap in the median, and up to 1.7.", "HSE06 with spin–orbit coupling isn't set up here for magnets.", "The remaining notes are on the crystal's structure and ground state.", "r²SCAN can choose the wrong magnetic order, or give one to a crystal that really has none."], "structure": {"cell": {"a": 4.735, "c": 7.57}, "sites": [["Na", "1a", 0, 0, 0], ["Li", "2d", "1/3", "2/3", 0.1647], ["Gd", "1b", 0, 0, 0.5], ["Bi", "2d", "1/3", "2/3", 0.74]], "relaxed_in": "r²SCAN", "starting_structure": "a calculated one, made by putting other elements into a structure from the Materials Project or the Crystallography Open Database and relaxing it with the learned potential PET-OMat"}, "values": {"band_gap_eV": 0.23, "gap_type": "indirect", "least_direct_gap_eV": 0.38, "band_gap_with_spin_orbit_eV": null}, "ground_state": {"method": "r²SCAN", "program": "dft", "energy_above_hull_meV_per_atom": 0, "band_gap_eV": 0.29, "band_gap_with_spin_orbit_eV": 0.0, "magnetic_order": "antiferromagnetic"}, "run_times": {"this_property": ["HSE06 single point with band energies, 5 runs (12 atoms, 45 k-points, spin-polarised): from 38 s (bands at 8 k-points) to 70 s (bands at 18 k-points) on 16 vCPUs, summing to 4.3 min.", "PBEsol+U single point, 2 runs (12 atoms, 12 k-points, spin-polarised): 9 to 11 s each on 4 vCPUs (Intel Xeon).", "PBEsol+U search for the lowest filling of the orbitals (12 atoms, 12 k-points, spin-polarised, light settings): 9 s on 4 vCPUs (Intel Xeon).", "Together these used 71 vCPU-minutes."]}}